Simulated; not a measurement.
{"formula": "Ca2Pt3AgSn4", "space_group": "P-4m2", "property": "Mössbauer parameters", "of": {"nucleus": "119Sn"}, "method": {"name": "r²SCAN", "program": "our DFT code", "known_error": "In our tests its isomer shifts missed 27 measured ones by 0.12 mm/s on average, and its splittings were typically a quarter off, and too large for tin(II)."}, "notes": ["The parameters are for atoms at rest. Velocities are for the γ ray of 23.87 keV. The splitting has the sign of eQVzz, for the excited level's tabulated quadrupole moment Q of −132 mb (Stone, IAEA, INDC(NDS)-0833, 2021). A site's number counts its element's sites in the structure's order.", "The isomer shift is against CaSnO₃ or SnO₂, from the density at the nucleus by a straight line that is fitted to the measured shifts of 27 sites. How well it ranks similar crystals hasn't been tested.", "Spin–orbit coupling is left out, which can move the gradients at and beside Pt and Sn. In our tests it moved some heavy elements' by next to nothing, and Bi's in Bi₂Se₃ by over half."], "structure": {"cell": {"a": 4.568, "c": 10.883}, "sites": [["Ca", "2g", 0, 0.5, 0.2453], ["Pt", "1a", 0, 0, 0], ["Pt", "2g", 0, 0.5, 0.6275], ["Ag", "1b", 0.5, 0.5, 0], ["Sn", "1c", 0.5, 0.5, 0.5], ["Sn", "1d", 0, 0, 0.5], ["Sn", "2g", 0, 0.5, 0.8667]], "relaxed_in": "r²SCAN", "starting_structure": "a calculated one from the Alexandria database"}, "values": {"sites": {"Sn1": {"isomer_shift_mm_per_s": 1.62, "quadrupole_splitting_mm_per_s": 0.59, "Vzz_1e21_V_per_m2": -7.13, "asymmetry": 0, "Vzz_axis": "along c"}, "Sn2": {"isomer_shift_mm_per_s": 1.64, "quadrupole_splitting_mm_per_s": 0.62, "Vzz_1e21_V_per_m2": -7.54, "asymmetry": 0, "Vzz_axis": "along c"}, "Sn3": {"isomer_shift_mm_per_s": 1.73, "quadrupole_splitting_mm_per_s": -0.26, "Vzz_1e21_V_per_m2": 3.14, "asymmetry": 0.29, "Vzz_axis": "at right angles to c"}}, "mean_isomer_shift_mm_per_s": 1.68}, "ground_state": {"method": "r²SCAN", "program": "our DFT code", "energy_above_hull_meV_per_atom": 67, "magnetic_order": "none"}, "repeats": [{"of": "a Mössbauer calculation", "report": ["Mössbauer parameters of ¹¹⁹Sn, by VASP in r²SCAN, for the crystal at rest and without moments. Every atom is held where it was in our DFT code's calculation of the quadrupole splitting.", "Sn1: quadrupole splitting +0.55 mm/s, from Vzz = −6.68 along c and η = 0.", "Sn2: quadrupole splitting +0.59 mm/s, from Vzz = −7.08 along c and η = 0.", "Sn3: quadrupole splitting −0.21 mm/s, from Vzz = +2.40 at right angles to c and η = 0.55.", "Vzz is in 10²¹ V/m², and the splitting is for Q = −132 mb.", "Spin–orbit coupling is left out, which can move the gradients at and beside Pt and Sn.", "By ABINIT in r²SCAN, with every atom held where it was in our DFT code's calculation, the isomer shift of ¹¹⁹Sn is +1.62 mm/s at Sn1, +1.64 mm/s at Sn2 and +1.74 mm/s at Sn3, with a mean of +1.69. ABINIT freezes the core electrons, so it has a straight-line calibration of its own, which misses 27 measured sites by 0.12 mm/s on average.", "ABINIT's shift is for our DFT code's structure, and comes from a line of its own, fitted to nearly the same measured crystals. The number of sites follows from the structure, which the repeat holds, so it isn't checked."]}], "notes_on_the_results": {"notes": ["By Löwdin's projections, Sn1's valence shell holds 1.40 s and 2.81 p electrons, of which the p orbital along the axis of Vzz holds 1.06 electrons, and the two across it 0.87 each on average; Sn2's valence shell holds 1.41 s and 2.81 p electrons, of which the p orbital along the axis of Vzz holds 1.06 electrons, and the two across it 0.87 each on average; Sn3's valence shell holds 1.48 s and 3.08 p electrons, of which the p orbital along the axis of Vzz holds 1.06 electrons, and the two across it 1.01 each on average. These counts move charge from anions to cations, so they compare only between sites with like neighbours, and to about 0.03 electron. In our tests an imbalance of under 0.2 electron followed the gradient poorly. In a few test crystals an s electron was worth about +3.6 mm/s of shift, and a p electron −0.4."]}, "run_times": {"this_property": ["Our DFT code, r²SCAN single point with electric field gradients (10 atoms, 1,690 k-points): 21 s on 16 vCPUs (AMD EPYC).", "Our DFT code, r²SCAN single point with electric field gradients (10 atoms, 784 k-points): 45 s on 4 vCPUs (AMD EPYC).", "Our DFT code, r²SCAN single point (10 atoms, 384 k-points): 39 s on 4 vCPUs (AMD EPYC).", "Together these used 11 vCPU-minutes."]}}